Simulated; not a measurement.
{"formula": "Cs2ZnSiTe4", "space_group": "Fddd", "property": "electric field gradients and quadrupole couplings", "method": {"name": "r²SCAN+rVV10", "program": "dft", "known_error": "In our tests on 74 crystals, 83 quadrupole couplings of various elements lay typically 10% from the measured ones, and within 25% four times in five, though small ones can be far off."}, "notes": ["The gradients are for atoms at rest. Vzz is the tensor's principal value of largest size. A coupling is the size of eQVzz/h, for the isotope's tabulated quadrupole moment Q (Stone, IAEA, INDC(NDS)-0833, 2021).", "Spin–orbit coupling is left out, which can move the gradients at and beside Te. In our tests it moved some heavy elements' by next to nothing, and Bi's in Bi₂Se₃ by over half.", "The remaining notes are on the crystal's structure and ground state.", "The gap in r²SCAN+rVV10 is typically 20 to 30% too narrow, by our tests."], "values": {"sites": {"Cs": {"Vzz_1e21_V_per_m2": 6.09, "asymmetry": 0.08, "isotope": "133Cs", "quadrupole_coupling_size_MHz": 0.505, "highest_NQR_line_MHz": 0.108}, "Zn": {"Vzz_1e21_V_per_m2": 0.165, "asymmetry": 0.05, "Vzz_axis": "along b", "isotope": "67Zn", "quadrupole_coupling_size_MHz": 0.488, "highest_NQR_line_MHz": 0.146}, "Si": {"Vzz_1e21_V_per_m2": -0.36, "asymmetry": 0.21}, "Te": {"Vzz_1e21_V_per_m2": 42.4, "asymmetry": 0.64}}}, "structure": {"origin_choice": 2, "cell": {"a": 6.593, "b": 14.271, "c": 26.925}, "sites": [["Cs", "16g", 0.125, 0.125, 0.3064], ["Zn", "8a", 0.125, 0.125, 0.125], ["Si", "8b", 0.125, 0.125, 0.625], ["Te", "32h", 0.1089, 0.2796, 0.8209]], "relaxed_in": "r²SCAN+rVV10", "starting_structure": "a calculated one from the Alexandria database"}, "ground_state": {"method": "r²SCAN+rVV10", "program": "dft", "energy_above_hull_meV_per_atom": 34, "magnetic_order": "none"}, "notes_on_the_results": {"notes": ["The remaining notes are on the crystal's structure and ground state.", "The crystal lies 34 meV per atom above another structure of this formula, one from our own calculations in space group Fddd too but with its atoms arranged differently."]}, "run_times": {"this_property": ["r²SCAN+rVV10 single point with electric field gradients (16 atoms, 81 k-points): 33 s on 16 vCPUs (Intel Xeon)."]}}